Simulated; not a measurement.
{"formula": "Na2SiO3", "space_group": "Cmc2_1", "property": "relaxed structure and ground state", "method": {"name": "PBE", "program": "dft", "in_general": "The crystal is relaxed with density functional theory in a plane-wave PAW code, using PBE, a GGA functional, with spin. DFT starts from a learned potential's guess (PET-MAD or PET-OMat) where that lies near the starting structure, and from the starting structure too where the guess goes far. A few collinear magnetic orders are tried wherever a moment survives, and the relaxation keeps the starting symmetry unless such an order lowers it. All this is at 0 K, for perfectly ordered crystals, without zero-point energy, spin–orbit coupling, a Hubbard U or long-range dispersion forces."}, "structure": {"cell": {"a": 10.623, "b": 6.155, "c": 4.878}, "sites": [["Na", "8b", 0.165, 0.1611, 0], ["Si", "4a", 0, 0.3423, 0.465], ["O", "4a", 0, 0.4158, 0.1288], ["O", "8b", 0.1296, 0.212, 0.5196]], "relaxed_in": "PBE", "starting_structure": "a measured one from the Crystallography Open Database", "before_relaxation": {"space_group": "Cmc2_1", "cell": {"a": 10.43, "b": 6.02, "c": 4.81}, "sites": [["Na", "8b", 0.166, 0.161, 0], ["Si", "4a", 0, 0.334, 0.437], ["O", "4a", 0, 0.423, 0.105], ["O", "8b", 0.13, 0.214, 0.5]]}}, "values": {"volume_Å3_per_atom": 13.29, "density_g_per_cm3": 2.54, "formation_energy_eV_per_atom": -2.34, "band_gap_eV": 3.87, "least_direct_gap_eV": 4.15, "magnetic_order": "none"}, "measured": ["Measured at an unlisted temperature: a = 10.430 Å, b = 6.020 Å and c = 4.810 Å (Grund and Pizy, Acta Crystallographica 5, 837, 1952; COD 2310858). The relaxed volume is 5.6% larger. In the measured cell, the relaxed fractional coordinates put every atom within 0.08 Å of its measured place."], "notes_on_the_results": {"notes": ["Relaxed Na₂SiO₃: space group Cmc2_1, 12 atoms in the primitive cell, 13.29 Å³ per atom, 2.54 g/cm³", "Neighbours: Na has 5 O at 2.32 to 2.58 Å [distorted NaO₅ trigonal bipyramid]. Si has 4 O (2 at 1.62, 1 at 1.69 and 1 at 1.70 Å) [SiO₄ tetrahedron, angles 103 to 117°]. O1 has 2 Si at 1.69 and 1.70 Å (134° apart) and 2 Na at 2.43 Å. O2 has 1 Si at 1.62 Å and 4 Na at 2.32 to 2.58 Å. The shortest Na–Si distance is 3.08 Å, Si–Si 3.12 Å and Na–Na 3.14 Å.", "Formation energy: −2.340 eV per atom, from bcc Na (space group Im-3m), Si (space group Fd-3m) and O₂ molecules.", "Magnetism: no moments survive from a start with parallel spins.", "Band gap (PBE): 3.87 eV, indirect, from the zone-boundary point k = (0, 0, 0.5) to Γ. The least direct gap is 4.15 eV, at Γ. Here k is in the reciprocal axes of the conventional cell."]}, "run_times": {"this_calculation": ["PBE single point, 2 runs (12 atoms): 12 s (72 k-points, spin-polarised) and 23 s (252 k-points) on 4 vCPUs (Intel Xeon).", "PBE relaxation (12 atoms, 72 k-points, 7 steps): 13 s on 4 vCPUs (Intel Xeon).", "PBE single point with band energies, 4 runs (12 atoms, 75 k-points): from 6 s (bands at 15 k-points) to 13 s (bands at 87 k-points) on 4 vCPUs (Intel Xeon), summing to 32 s.", "Together these used 5.3 vCPU-minutes."]}}